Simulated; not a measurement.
{"formula": "Cs3Au2Br11", "space_group": "P2_1/c", "property": "surface energy and band edges", "of": {"face": "(0 0 1)", "termination": "Br, with Br at 1.06 Å and AuBr at 1.50 Å beneath it as cut"}, "method": {"name": "r²SCAN+rVV10 on a slab, with HSE06 for the band edges that are marked so", "program": "dft", "known_error": "In our tests on ten faces, ionisation energies were on average 0.4 eV off in HSE06 and 0.8 in r²SCAN, and up to 1.1 and 1.7 too low (MgO), and seven faces' affinities 0.3 and 0.4 eV off on average, and up to 0.9 and 1.2; the surface energy is untested."}, "notes": ["The cut isn't flat, but goes round some atoms.", "The slab is bare and stoichiometric. A learned potential (PET-OMat) chose its cut and starting positions, from which r²SCAN+rVV10 relaxed it, with its middle held. A reconstruction may have been missed.", "The values leave out spin–orbit coupling.", "The remaining notes are on the crystal's structure and ground state.", "In our tests on compounds of Rh, Ir, Pd, Pt or Au with oxygen or a halogen, the gap in r²SCAN+rVV10 was typically 30 to 50% narrower than HSE06's, which may itself be too wide."], "values": {"surface_energy_J_per_m2": 0.19, "ionisation_energy_eV": 6.67, "electron_affinity_eV": 5.23, "ionisation_energy_hse06_eV": 7.14, "electron_affinity_hse06_eV": 4.96, "gap_at_face_eV": 1.44, "tensile_surface_stress_averaged_over_directions_N_per_m": 0.2, "outer_atoms_move_out_from_slab_middle_A": {"Br": -0.02}}, "structure": {"cell": {"a": 7.619, "b": 15.899, "c": 18.333, "beta": 93.95}, "sites": [["Cs", "4e", 0.2381, 0.0186, 0.4024], ["Cs", "4e", 0.2557, 0.1335, 0.9257], ["Cs", "4e", 0.2544, 0.7292, 0.3267], ["Au", "4e", 0.2443, 0.5027, 0.6706], ["Au", "4e", 0.2619, 0.688, 0.0682], ["Br", "4e", 0.0131, 0.5637, 0.7405], ["Br", "4e", 0.018, 0.0665, 0.0899], ["Br", "4e", 0.0241, 0.7025, 0.1505], ["Br", "4e", 0.069, 0.1712, 0.5677], ["Br", "4e", 0.2381, 0.2364, 0.6812], ["Br", "4e", 0.2559, 0.6601, 0.5436], ["Br", "4e", 0.262, 0.5365, 0.0926], ["Br", "4e", 0.4016, 0.1941, 0.2924], ["Br", "4e", 0.471, 0.5744, 0.7492], ["Br", "4e", 0.4741, 0.0571, 0.0982], ["Br", "4e", 0.5002, 0.6715, 0.9858]], "relaxed_in": "r²SCAN+rVV10", "starting_structure": "a measured one from the Crystallography Open Database", "slab": {"atoms": 128, "thickness_A": 36.6, "surface_cell": {"a": 7.62, "b": 15.9, "gamma": 90.0}}}, "ground_state": {"method": "r²SCAN+rVV10", "program": "dft", "energy_above_hull_meV_per_atom": 0, "magnetic_order": "none"}, "notes_on_the_results": {"notes": ["The cut breaks 13.2 Cs–Br (3.59 to 4.35 Å) bonds per nm², besides 1.7 Au–Br (3.43 Å) contacts, for the two new faces together."]}, "run_times": {"this_property": ["The learned potential PET-OMat, first guess at the structure, which DFT may not use (64 atoms): 11 s on 4 vCPUs (Intel Xeon).", "The learned potential PET-OMat, screening and relaxations of candidate slabs, 4 runs: from 4.0 min (at most 128 atoms, 1 face) to 13 min (at most 128 atoms, 12 faces) on 16 vCPUs, summing to 33 min.", "r²SCAN+rVV10 relaxation in a fixed cell, 11 runs (cell with vacuum): from 2.4 min (64 atoms, 3 k-points, 11 steps) to 17 min (192 atoms, 5 k-points, 7 steps) on 16 vCPUs (Intel Xeon), summing to 83 min.", "r²SCAN+rVV10 single point, 16 runs: from 32 s (64 atoms, 2 k-points, cell with vacuum) to 14 min (128 atoms, 16 k-points, cell with vacuum) on 16 vCPUs (Intel Xeon), summing to 58 min.", "r²SCAN+rVV10 single point (192 atoms, 16 k-points, cell with vacuum): 10 min on 32 vCPUs (Intel Xeon).", "r²SCAN+rVV10 single point with band energies, 6 runs: from 33 s (64 atoms, 4 k-points, bands at 1 k-point) to 16 min (192 atoms, 4 k-points, bands at 11 k-points, cell with vacuum) on 16 vCPUs (Intel Xeon), summing to 50 min.", "r²SCAN+rVV10 single point with band energies (192 atoms, 16 k-points, bands at 11 k-points, cell with vacuum): 20 min on 32 vCPUs (Intel Xeon).", "HSE06 single point with band energies (64 atoms, 4 k-points, bands at 1 k-point): 92 s on 32 vCPUs (Intel Xeon).", "HSE06 single point, 3 runs (64 atoms, cell with vacuum): from 3.9 min (2 k-points) to 7.1 min (3 k-points) on 16 vCPUs (Intel Xeon), summing to 16 min.", "Together these used 81 vCPU-hours.", "These runs were for 5 cuts of its faces together."]}}